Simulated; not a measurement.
{"formula": "Cs2U2ZrSe6", "space_group": "C2/m", "property": "orbital make-up of the electronic states", "method": {"name": "r²SCAN+rVV10, with Löwdin's projections of the states", "program": "our DFT code", "known_error": "In our tests on 61 crystals, our DFT code and VASP agreed within 0.05 eV on a centre and 1 point on a share nine times in ten, but another choice of orbitals often changes a share by 10 to 60% of itself, and typically moves a centre by 0.1 eV, or by 0.3 for an early metal's d and 0.7 for a metal's p."}, "notes": ["Our DFT code projects the states on free atoms' orbitals, made orthogonal by Löwdin's method, and our own script averages over energy, so counts and shares are approximate.", "A shell's centre is the mean energy of the middle 80% of its filled states, over all its element's atoms, and its marks are the means around their 10% and 90% points. Its count includes its share of the bonds, so a formally empty shell has one too.", "Energies are from the Fermi level, and states are counted down to −12 eV, or −17 for Cs 5p, U 6d, Zr 4d and Se 4p. A shell may have gaps between its marks, so its centre is a mean and needn't be a level. Weight in a distant band can pull a mark far out, and the centre too.", "In reality the 5f states of U are much changed by spin–orbit coupling and by correlation, which are left out, so their figures are only a rough guide.", "Densities of states are of both spins, and are converged to about 5%, except beside narrow peaks and in dips. Those at the Fermi level are averaged over about 0.1 eV, so beside a steep edge they take in its tail.", "The empty d shell of Cs isn't projected on, though those of Ca, Sr and Ba are. So the other atoms' figures take in part of that weight, and can read up to about a fifth higher than they would beside one of those three.", "The rest of the states lies in shells that aren't named, such as most elements' outer s, or in no orbital, as between the atoms. Most metals' empty p shells aren't projected on, so their neighbours' counts and shares take in part of that weight.", "The d shell of U is wide enough to take in part of the neighbours' states, so its weight in the filled states and at the Fermi level can be too high.", "These states are calculated without spin–orbit coupling, which would split Cs 5p and Se 4p.", "The remaining notes are on the crystal's structure and ground state.", "A partly filled 5f shell has several states in r²SCAN, and a calculation can end in one that is up to 0.1 eV per atom above the lowest, with another gap and another ranking of the magnetic orders.", "The ground state's moments on uranium are the spins alone, without the orbital moments that spin–orbit coupling brings. The real moments on uranium, and their order, may be quite different, or they may vanish.", "r²SCAN puts the filled 5f levels of uranium too high and the empty ones too low, which can close a gap, and then makes its magnetic order unreliable.", "r²SCAN+rVV10 can give a metal moments that are too large, or that the real one lacks, and can choose the wrong order."], "caution": "The crystal's structure or ground state is in some doubt; see the notes after the results.", "structure": {"cell": {"a": 7.157, "b": 12.299, "c": 8.858, "beta": 106.03}, "sites": [["Cs", "4g", 0, 0.1703, 0], ["U", "4h", 0, 0.3331, 0.5], ["Zr", "2c", 0, 0, 0.5], ["Se", "4i", 0.2507, 0, 0.315], ["Se", "8j", 0.2224, 0.1565, 0.6862]], "relaxed_in": "r²SCAN+rVV10", "starting_structure": "a calculated one from the Alexandria database"}, "values": {"filled_shells": {"Cs 5p": {"electrons_per_atom": 6.0, "centre_eV": -9.97, "lower_mark_eV": -10.4, "upper_mark_eV": -9.7}, "U 6d": {"electrons_per_atom": 2.1, "centre_eV": null, "lower_mark_eV": null, "upper_mark_eV": -2.3}, "U 5f": {"electrons_per_atom": 3.1, "centre_eV": -0.67, "lower_mark_eV": -2.7, "upper_mark_eV": -0.2}, "Zr 4d": {"electrons_per_atom": 2.6, "centre_eV": null, "lower_mark_eV": null, "upper_mark_eV": -1.0}, "Se 4p": {"electrons_per_atom": 4.7, "centre_eV": -3.44, "lower_mark_eV": -4.6, "upper_mark_eV": -2.4}}, "states_at_the_fermi_level_per_eV_per_atom": 0.1, "mean_states_per_eV_per_atom_in_ranges_from_the_fermi_level": {"−1.5 to 0 eV": 0.36, "−0.3 to 0 eV": 0.44, "0 to 0.3 eV": 0.15, "0 to 1.5 eV": 0.81}, "shares_at_the_fermi_level_percent": {"U 5f": 66, "Se 4p": 13, "U 6d": 9, "Zr 4d": 9, "the rest": 3}, "states_at_the_fermi_level_per_eV_per_atom_of_its_element": {"U 6d": 0.05, "U 5f": 0.36, "Zr 4d": 0.098, "Se 4p": 0.024}}, "ground_state": {"method": "r²SCAN+rVV10", "program": "our DFT code", "energy_above_hull_meV_per_atom": 18, "magnetic_order": "ferromagnetic", "kind_of_order_is_decided_in_this_method": false}, "notes_on_the_results": {"notes": ["Part of U 6d lies far down, among the s bands, which pull its lower mark down to −13.5 eV, and can pull its centre too, which comes out at −4.90 eV, so neither is given as a value.", "Part of Zr 4d lies far down, among the s bands, which pull its lower mark down to −8.7 eV, and can pull its centre too, which comes out at −3.73 eV, so neither is given as a value.", "Within 1.5 eV of the Fermi level the density of states, per eV and atom and averaged over about 0.1 eV, is highest (1.72) at +1.40 eV. Unaveraged, it is under 0.002, as in a gap or a very light band, from about −2.02 to −0.67 eV.", "The remaining notes are on the crystal's structure and ground state.", "The magnetic order is undecided, since an order that lay near or below parallel spins in rougher runs has no final run on this structure.", "The ground state's bands, in r²SCAN+rVV10, touch or overlap only slightly, and that functional can close a real gap.", "Spin–orbit coupling takes the ground state's density of states at the Fermi level from 0.10 to 0.14 per eV per atom."]}, "run_times": {"this_property": ["Our DFT code, r²SCAN+rVV10 single point with density of states (22 atoms, 60 k-points, 480-point k-mesh for the density of states, spin-polarised): 36 min on 32 vCPUs (Intel Xeon)."]}}